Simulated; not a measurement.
{"property": "core-level binding energies and their shifts (XPS)", "molecule": "HCl", "molecule_name": "hydrogen chloride", "structure_from": "One conformer of a single free molecule, which r²SCAN+rVV10 in our DFT code relaxed from the learned potential OrbMol's. Some such vapours are largely dimers, and some of these compounds may never have been made.", "series": ["Core levels of the hydrides of Si, P, S and Cl, as free molecules, changing the element", "Core levels of the hydrogen halides, as free molecules, changing the halogen", "Core levels of chlorinating gases, as free molecules, changing the gas"], "definition": "A binding energy is the energy that takes one electron out of that atom's core shell, with the other electrons relaxed and the nuclei held, as in the main line of an X-ray photoelectron spectrum (XPS). It counts from the vacuum level. A shift is this line less the other, so that a positive one is a higher binding energy. Its initial-state part is the change in the depth of the shell's Kohn–Sham level without a hole, and its final-state part is the rest, which is negative where the hole is better screened. Satellites, multiplets and vibrations are left out.", "method": "Plane-wave PAW DFT in VASP 6.6.1, in r²SCAN, HSE06, RPBE and PBEsol, all on that one structure, with a cutoff of 450 eV, real-space projectors, Gaussian smearing of 0.05 eV and a cube 12 Å wide, with the Coulomb kernel cut off. The PAW files are Cl_GW and H. Each energy is the difference of two self-consistent total energies, with and without the hole (ΔSCF). The hole is spherical and has no spin, and the rest of the core is frozen. The runs have no spin. The electron leaves the molecule. With a hole the bands' fillings are held, with few or no empty bands, so VASP's warnings of too few bands and of their order are expected. The energy is minimised until a step gains under 3 meV, or for at most 40 steps (twice, if those still gain over 30), in PBEsol from the ground state's orbitals, and then in each other functional from the last one's. That aims at the state which grows out of the ground state, though where the hole pulls an empty level down, electrons can drift into it. Charges are Bader's, from critic2, and count the hole's own. They're only a rough guide to a shift, since a hole makes its atom's basin swell, and the border between two atoms of one element moves easily.", "scale": "The calculation gives only differences, so each functional is made to match one measured line of each element, which no shift depends on: Cl 2p3/2 at 207.39 eV in HCl gas (as given by Beach, 1985).", "known_errors": "Our lab check was on free molecules. r²SCAN missed 90 measured shifts between two gases or two atoms of one by 0.14 eV on average, or 7% of their mean size (HSE06 by 0.16 eV, RPBE by 0.21 eV and PBEsol by 0.17 eV), and by 0.8 at most, and had the right sign in 86 of the 86 of 0.2 eV or more. That met our own marks. On the molecules by which we chose the PAW files, r²SCAN's shifts differed on average from those of all-electron PySCF, whose whole core relaxes, by 0.09 eV for Cl (3%; 7 molecules; 0.03 eV in the final-state part alone). A line also depends on its structure: bonds 0.02 Å shorter moved one molecule's Hf 4f by 0.22 eV.", "second_code": "PySCF's runs here only serve as the reference for other gases' shifts.", "lines": [{"line": "Cl 2p3/2", "atom": "Cl1", "which_is": "Cl bonded to H", "atoms_like_it_with_itself": 1, "bond_lengths_ang": {"H": [1.28]}, "binding_energy_eV": {"r²SCAN": 207.39, "HSE06": 207.39, "RPBE": 207.39, "PBEsol": 207.39}, "in_r²SCAN": {"bader_charge_without_and_with_the_hole_e": [-0.34, 0.32]}}], "structure": {"about": "In Å. The atoms with lines are numbered.", "atoms": ["Cl1 0.00 0.00 0.00", "H -1.27 0.01 0.14"]}, "run_times": ["a molecule's ground state and core hole in PySCF, in r²SCAN (2 atoms): 10 s on 16 vCPUs (AMD EPYC).", "a molecule's ground state and core hole in PySCF, in CCSD(T) (2 atoms): 4 s on 16 vCPUs (AMD EPYC)."]}